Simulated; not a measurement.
{"formula": "Te2O5", "space_group": "P2_1", "property": "surface energy and band edges", "of": {"face": "(1 0 2)", "termination": "O (out of TeO), with Te (out of TeO) at 0.58 Å, O (out of 3 O) at 0.90 Å, O (out of TeO) at 1.09 Å, Te (out of TeO) at 2.32 Å, 2 O (out of 3 O) at 2.44 Å, O (out of TeO) at 2.82 Å, Te (out of TeO) at 3.40 Å and 3 O at 3.76 Å beneath it as cut"}, "method": {"name": "r²SCAN on a slab, with HSE06 for the band edges that are marked so", "program": "dft", "known_error": "In our tests on ten faces, ionisation energies were on average 0.4 eV off in HSE06 and 0.8 in r²SCAN, and up to 1.1 and 1.7 too low (MgO), and seven faces' affinities 0.3 and 0.4 eV off on average, and up to 0.9 and 1.2; the surface energy is untested."}, "notes": ["The band edges are the crystal's own, and leave out the face's states in the gap.", "The cut isn't flat, but goes round some atoms.", "The cut breaks 8.5 Te–O (1.93 to 2.09 Å) bonds per nm², for the two new faces together.", "The slab is bare and stoichiometric. A learned potential (PET-OMat) chose its cut and starting positions, from which r²SCAN relaxed it, with its middle held. A reconstruction may have been missed.", "The values leave out spin–orbit coupling.", "The remaining notes are on the crystal's structure and ground state.", "The gap in r²SCAN is typically 20 to 30% too narrow, by our tests."], "values": {"surface_energy_J_per_m2": 0.77, "ionisation_energy_eV": 7.72, "electron_affinity_eV": 5.3, "ionisation_energy_hse06_eV": 8.3, "electron_affinity_hse06_eV": 5.13, "gap_at_face_eV": 2.12, "filled_surface_states_above_valence_top_eV": 0.3, "tensile_surface_stress_averaged_over_directions_N_per_m": 0.0, "outer_atoms_move_out_from_slab_middle_A": {"O": -0.09}}, "structure": {"cell": {"a": 5.411, "b": 4.73, "c": 8.028, "beta": 103.82}, "sites": [["Te", "2a", 0.1379, 0, 0.3785], ["Te", "2a", 0.2562, 0.3864, 0.0106], ["O", "2a", 0.0335, 0.6474, 0.0966], ["O", "2a", 0.1222, 0.347, 0.4884], ["O", "2a", 0.1676, 0.5795, 0.7931], ["O", "2a", 0.333, 0.2075, 0.2237], ["O", "2a", 0.4694, 0.1466, 0.9084]], "relaxed_in": "r²SCAN", "starting_structure": "a measured one from the Crystallography Open Database", "slab": {"atoms": 84, "thickness_A": 16.9, "surface_cell": {"a": 4.73, "b": 14.94, "gamma": 90.0}}}, "ground_state": {"method": "r²SCAN", "program": "dft", "energy_above_hull_meV_per_atom": 0, "magnetic_order": "none"}, "notes_on_the_results": {"notes": ["Another cut of this face gives 0.76 J/m²."]}, "run_times": {"this_property": ["The learned potential PET-OMat, first guess at the structure, which DFT may not use (14 atoms): 11 s on 4 vCPUs (AMD EPYC).", "The learned potential PET-OMat, screening and relaxations of candidate slabs, 3 runs (at most 128 atoms): from 1.7 min (1 face) to 9.7 min (15 faces) on 16 vCPUs, summing to 15 min.", "r²SCAN relaxation in a fixed cell, 8 runs (cell with vacuum): from 33 s (28 atoms, 12 k-points, 6 steps) to 18 min (84 atoms, 8 k-points, 8 steps) on 16 vCPUs, summing to 48 min.", "r²SCAN single point, 9 runs: from 11 s (14 atoms, 90 k-points) to 1.8 min (56 atoms, 3 k-points, cell with vacuum) on 4 vCPUs, summing to 5.9 min.", "r²SCAN single point, 6 runs (cell with vacuum): from 15 s (42 atoms, 15 k-points) to 4.3 min (84 atoms, 10 k-points) on 16 vCPUs, summing to 8.2 min.", "r²SCAN single point with band energies, 4 runs (cell with vacuum): from 47 s (42 atoms, 20 k-points, bands at 28 k-points) to 6.5 min (84 atoms, 10 k-points, bands at 18 k-points) on 16 vCPUs (AMD EPYC), summing to 15 min.", "r²SCAN single point with band energies, 2 runs (14 atoms, bands at 1 k-point): 9 s (36 k-points) and 11 s (48 k-points) on 4 vCPUs (AMD EPYC).", "HSE06 single point with band energies (14 atoms, 48 k-points, bands at 2 k-points): 69 s on 16 vCPUs (AMD EPYC).", "HSE06 single point, 4 runs (cell with vacuum): from 2.2 min (28 atoms, 6 k-points) to 51 min (56 atoms, 3 k-points) on 16 vCPUs, summing to 62 min.", "Together these used 40 vCPU-hours.", "These runs were for 4 cuts of its faces together."]}}